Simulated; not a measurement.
{"formula": "C8H12CuN18O6", "space_group": "P-1", "property": "band gap", "method": {"name": "HSE06, without phonons or spin–orbit coupling", "program": "dft", "known_error": "In our tests on nine magnetic oxides of copper, HSE06's gap was always wider than the measured one, by 1.4 eV on average."}, "notes": ["Excitations within a partly filled d shell can absorb light far below this gap.", "Coordinates of k are in the reciprocal axes of the conventional cell.", "The remaining notes are on the crystal's structure and ground state.", "r²SCAN+rVV10 can choose the wrong magnetic order, or give one to a crystal that really has none."], "caution": "The crystal's structure or ground state is in some doubt; see the notes after the results.", "structure": {"cell": {"a": 7.441, "b": 7.774, "c": 8.589, "alpha": 65.84, "beta": 74.56, "gamma": 73.47}, "sites": [["Cu", "1a", 0, 0, 0], ["C", "2i", 0.0093, 0.4126, 0.7984], ["C", "2i", 0.1709, 0.4138, 0.867], ["C", "2i", 0.3597, 0.3361, 0.7706], ["C", "2i", 0.3953, 0.1271, 0.8052], ["O", "2i", 0.011, 0.8865, 0.7736], ["O", "2i", 0.173, 0.8196, 0.5484], ["O", "2i", 0.1903, 0.0793, 0.5762], ["N", "2i", 0.0651, 0.7386, 0.163], ["N", "2i", 0.0815, 0.4438, 0.3224], ["N", "2i", 0.1254, 0.9308, 0.6331], ["N", "2i", 0.1987, 0.6849, 0.2622], ["N", "2i", 0.2098, 0.5064, 0.3588], ["N", "2i", 0.2884, 0.9977, 0.9067], ["N", "2i", 0.388, 0.8252, 0.8961], ["N", "2i", 0.4449, 0.9676, 0.263], ["N", "2i", 0.4522, 0.154, 0.2056], ["H", "2i", 0.06, 0.3059, 0.3874], ["H", "2i", 0.156, 0.3263, 1.0049], ["H", "2i", 0.1695, 0.5607, 0.8506], ["H", "2i", 0.332, 0.9146, 0.3557], ["H", "2i", 0.3691, 0.414, 0.6307], ["H", "2i", 0.4753, 0.3619, 0.8087]], "relaxed_in": "r²SCAN+rVV10", "starting_structure": "a measured one from the Crystallography Open Database"}, "values": {"band_gap_eV": 4.08, "gap_type": "direct", "valence_top_at": "zone-boundary point k = (0, 0.5, 0)", "conduction_bottom_at": "zone-boundary point k = (0, 0.5, 0)", "least_direct_gap_eV": 4.08, "sizes_of_the_largest_moments_within_atomic_spheres_μB": {"Cu": 0.75}}, "ground_state": {"method": "r²SCAN+rVV10", "program": "dft", "energy_above_hull_meV_per_atom": 432, "band_gap_eV": 1.62, "magnetic_order": "ferromagnetic", "kind_of_order_is_decided_in_this_method": false}, "notes_on_the_results": {"notes": ["Both edges belong to the minority spin.", "The remaining notes are on the crystal's structure and ground state.", "The magnetic order is undecided, since the lowest states are too close to rank with confidence. The spins lie 7.4 Å or more apart and hardly couple, so they would be paramagnetic at all but the lowest temperatures."]}, "run_times": {"this_property": ["HSE06 single point with band energies (45 atoms, 3×3×3 k-mesh, bands at 8 k-points, spin-polarised): 57 s on 32 vCPUs (AMD EPYC)."]}}